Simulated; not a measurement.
{"formula": "Ca(XeF2)4(AsF6)2", "space_group": "P2_1", "property": "orbital make-up of the electronic states", "method": {"name": "r²SCAN+rVV10, with Löwdin's projections of the states", "program": "our DFT code", "known_error": "In our tests on 61 crystals, our DFT code and VASP agreed within 0.05 eV on a centre and 1 point on a share nine times in ten, but another choice of orbitals often changes a share by 10 to 60% of itself, and typically moves a centre by 0.1 eV, or by 0.3 for an early metal's d and 0.7 for a metal's p."}, "notes": ["Our DFT code projects the states on free atoms' orbitals, made orthogonal by Löwdin's method, and our own script averages over energy, so counts and shares are approximate.", "A shell's centre is the mean energy of the middle 80% of its filled states, over all its element's atoms, and its marks are the means around their 10% and 90% points. Its count includes its share of the bonds, so a formally empty shell has one too.", "What a shell has below the lowest energy that is counted, as in the 2s bands of N, O and F, is left out, so its count can be short.", "Energies are from the valence-band top, and states are counted down to −12 eV, or −17 for As 4s. A shell may have gaps between its marks, so its centre is a mean and needn't be a level. Weight in a distant band can pull a mark far out, and the centre too.", "The shares of the highest filled and the lowest empty state are means over any states that are degenerate with them. Those within 0.3 eV can differ, since a flatter band nearby can outweigh that state.", "The rest of the states lies in shells that aren't named, such as most elements' outer s, or in no orbital, as between the atoms. Most metals' empty p shells aren't projected on, so their neighbours' counts and shares take in part of that weight.", "The empty d shell of Ca is projected on for the shares, and not for the counts.", "The d shell of Ca is wide enough to take in part of the neighbours' states, so its weight in the filled states can be too high.", "These states are calculated without spin–orbit coupling, which would split Xe 5p.", "The remaining notes are on the crystal's structure and ground state.", "The gap of a halide in r²SCAN+rVV10 is typically 25 to 35% too narrow, by our tests.", "With spin–orbit coupling a gap in r²SCAN+rVV10 is usually too narrow, so it needn't be nearer the real one than the gap without."], "caution": "The crystal's structure or ground state is in some doubt; see the notes after the results.", "structure": {"cell": {"a": 8.16, "b": 14.756, "c": 8.323, "beta": 111.69}, "sites": [["Ca", "2a", 0.1465, 0.0032, 0.0857], ["As", "2a", 0.2045, 0.4288, 0.3516], ["As", "2a", 0.2959, 0.1775, 0.7958], ["Xe", "2a", 0.1489, 0.7264, 0.0334], ["Xe", "2a", 0.2712, 0.9144, 0.6015], ["Xe", "2a", 0.327, 0.4502, 0.8813], ["Xe", "2a", 0.5042, 0.1704, 0.4026], ["F", "2a", -0.0049, 0.4297, 0.175], ["F", "2a", 0.0797, 0.6016, 0.9258], ["F", "2a", 0.0891, 0.4194, 0.8841], ["F", "2a", 0.1315, 0.3364, 0.4322], ["F", "2a", 0.1185, 0.5015, 0.4635], ["F", "2a", 0.1277, 0.2554, 0.7535], ["F", "2a", 0.1692, 0.1, 0.8696], ["F", "2a", 0.2005, 0.1327, 0.591], ["F", "2a", 0.2257, 0.8477, 0.1431], ["F", "2a", 0.222, 0.9842, 0.377], ["F", "2a", 0.26, 0.1374, 0.2282], ["F", "2a", 0.2654, 0.5213, 0.2573], ["F", "2a", 0.2853, 0.3576, 0.2318], ["F", "2a", 0.3251, 0.8477, 0.8224], ["F", "2a", 0.2595, 0.7058, 0.4324], ["F", "2a", 0.4064, 0.4286, 0.5222], ["F", "2a", 0.423, 0.2517, 0.7289], ["F", "2a", 0.4372, 0.9886, 0.1257], ["F", "2a", 0.3922, 0.2189, 0.0047], ["F", "2a", 0.4613, 0.0957, 0.8443]], "relaxed_in": "r²SCAN+rVV10", "starting_structure": "a measured one from the Crystallography Open Database"}, "values": {"filled_shells": {"As 4s": {"electrons_per_atom": 0.6, "centre_eV": -9.02, "lower_mark_eV": -9.1, "upper_mark_eV": -8.9}, "As 4p": {"electrons_per_atom": 0.9, "centre_eV": -5.23, "lower_mark_eV": -5.5, "upper_mark_eV": -4.4}, "Xe 5p": {"electrons_per_atom": 4.6, "centre_eV": -2.0, "lower_mark_eV": -5.3, "upper_mark_eV": -0.1}, "F 2p": {"electrons_per_atom": 5.5, "centre_eV": -2.49, "lower_mark_eV": -5.2, "upper_mark_eV": -0.8}}, "shares_within_0.3_eV_of_the_valence_band_top_percent": {"Xe 5p": 53, "F 2p": 46, "the rest": 1}, "shares_within_0.3_eV_of_the_conduction_band_bottom_percent": {"Xe 5p": 60, "F 2p": 30, "Ca 3d": 1, "the rest": 9}, "shares_of_the_highest_filled_state_percent": {"Xe 5p": 51, "F 2p": 48, "the rest": 1}, "shares_of_the_lowest_empty_state_percent": {"Xe 5p": 59, "F 2p": 28, "Ca 3d": 1, "the rest": 11}}, "ground_state": {"method": "r²SCAN+rVV10", "program": "our DFT code", "energy_above_hull_meV_per_atom": 9, "magnetic_order": "none"}, "notes_on_the_results": {"notes": ["The remaining notes are on the crystal's structure and ground state.", "The crystal's relaxation moved far from the starting structure.", "Its volume ends 8% smaller than in the measured structure from which it began. The calculation leaves out thermal and zero-point expansion.", "The ground state's band edges weren't searched for again with spin–orbit coupling, so its gap with that may be too wide."]}, "run_times": {"this_property": ["Our DFT code, r²SCAN+rVV10 single point with density of states, 2 runs (54 atoms, 48 k-points, 224-point k-mesh for the density of states): 9.2 min each on 16 vCPUs (AMD EPYC).", "Of these, the runs added for the analysis of the shells (methods run: r²SCAN+rVV10) used 2.5 vCPU-hours.", "Of these, the runs added for the analysis of the band edges (methods run: r²SCAN+rVV10) used 2.4 vCPU-hours.", "A calculation may also rest on runs that weren't added for it."]}}